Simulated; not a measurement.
{"material": "amorphous SiO₂/largely crystalline HfO₂ with an oxide layer of 75% Sn and 25% Ti", "family": "dipole layers between amorphous silica and largely crystalline hafnia", "design": {"dopant": "Ti", "codopant": "Sn", "share": 75}, "added_cations_1e14_per_cm2": {"Sn": 5.44, "Ti": 1.81}, "method": "Learned potentials made this structure. NEP89 quenched the two films, and PET-MAD relaxed them, and then, with every mass set to 25 u, melted the middle of the stack at 5000 K, held it at 3200 K for 4.5 ps, cooled it to 1400 K in 9 ps and then to 100 K, and relaxed it. r²SCAN at 500 eV (PAW, Γ point, dipole correction) then relaxed it for up to 12 steps, towards 0.12 eV/Å. Atoms tagged 0 stayed where the potentials put them, and those tagged 2 moved as one body. The undoped stacks' and crystalline oxides' values were calculated beforehand in the DFT code, with the same PAW files. A threshold shift is the vacuum step of a blank, which is the same stack with a layer of HfO₂, less this stack's.", "check_against_measurements": "This method missed its check: for six elements, differences between mean shifts were 0.32 V off, where 0.25 was allowed and predicting no change gives 0.44. That supports a large change's direction, and not its size. The other quantities are unchecked. No measured shift was compared for Sn. Measured with Ti alone, in other stacks: about +0.25 V for 1 nm of its oxide (Maeng et al., Applied Physics Letters 96, 082905, 2010).", "limits": "There is no silicon channel, gate metal or fixed charge, and the layer was put at the interface by hand. The potentials have no explicit long-range electrostatics. PET-MAD's energies favour large dipoles more than r²SCAN's do, so it probably exaggerates differences between layers. The slab's free faces can set its gap. The melt's height is fixed by an assumed volume for each oxide, which the added thickness mostly repeats.", "note": "This is one small glass. Its step scatters from glass to glass by 0.6 to 1.2 V, depending on the layer, so only the mean of many is a prediction. A state's shares are as the DFT code divides it among the atoms, and another division would give other shares.", "zero_of_the_shifts": "The blank only adds HfO₂ to HfO₂, which should shift nothing, yet its vacuum step lies 0.26 ± 0.05 V from that of the stack with no layer, for an unknown cause. So the zero of these shifts is unsure by about that much, and those from the blank were mostly more negative than the measured ones. This layer's mean shift is negative from the blank and positive from the stack with no layer, so the calculation doesn't show which way it moves a threshold.", "threshold_shift_of_all_cells_V": {"mean": -0.177, "standard_error": 0.064, "cells": 120, "mean_from_the_stack_with_no_layer": 0.059}, "r2SCAN": {"vacuum_step_hafnia_less_silica_eV": -1.474, "slab_gap_eV": 3.252, "highest_filled_state_shares": {"O": 0.95, "Si": 0.01, "Hf": 0.01, "Sn": 0.02, "Ti": 0.01}, "lowest_empty_state_shares": {"O": 0.56, "Si": 0.01, "Hf": 0.1, "Sn": 0.31, "Ti": 0.01}, "threshold_shift_V": -0.53, "largest_force_left_eV_per_angstrom": 0.119, "dopants": {"Sn": {"effective_coordination_number": 5.39, "oxygen_bond_angstrom": 2.062, "share_of_its_oxygens_on_Si": 0.19, "share_of_its_oxygens_on_Hf": 0.93}, "Ti": {"effective_coordination_number": 4.73, "oxygen_bond_angstrom": 1.897, "share_of_its_oxygens_on_Si": 0.38, "share_of_its_oxygens_on_Hf": 0.62}}, "Si_O_Si_bridges": 43, "oxygens_on_one_Si": 10, "O_O_bonds": 0}, "structure_from_the_learned_potentials": {"cell_angstrom": [10.5, 10.5, 30.0], "elements": "O O Si O Si Si Si O O O O Si O O O O O O O Si O Si O Si O Si Si O O Si O Si O O O O O Si O O Si O Si Si O O Si O O O O Si Si O O O Si O Si O O O O O O O O Si O Si Si O Hf O O Hf O Hf O O Hf O Hf O O O O O Hf Hf O O Hf O O O O Hf O O Hf O O O O O O O Hf Hf O O O O Hf O Hf O Hf Hf O O Hf Hf Hf O O Hf O O Hf O Hf O O O O Hf O Hf O O O O O O O Sn O O O O O Sn O Sn O Ti O O O Sn Sn O O Sn Ti O", "tags": "011100011011011010010101011011011011110001000101111110110001100010011101221111111222212112211211212112111122122121222221122211212222211122112121111111111111111111111111", "positions_angstrom": [[1.367, 3.552, 9.291], [1.141, 1.248, 10.314], [6.88, 4.824, 9.843], [5.563, 4.679, 13.122], [2.68, 0.043, 7.496], [1.785, 3.06, 7.795], [7.221, 2.867, 6.18], [1.181, 5.664, 13.288], [8.479, 8.591, 11.461], [1.906, 1.447, 7.728], [6.087, 9.484, 11.474], [2.268, 4.635, 12.618], [5.672, 4.278, 8.883], [1.338, 7.253, 15.532], [3.416, 5.384, 11.685], [3.459, 10.0, 8.842], [1.329, 2.486, 16.261], [0.466, 3.497, 6.87], [2.461, 7.602, 8.822], [1.368, 0.923, 15.703], [6.526, 1.433, 5.779], [0.776, 2.793, 10.551], [8.234, 2.994, 7.532], [7.53, 9.817, 10.829], [9.153, 5.465, 6.802], [4.994, 5.709, 12.015], [7.582, 10.411, 15.582], [6.089, 9.77, 7.013], [6.194, 0.705, 15.106], [5.756, 8.622, 12.793], [8.081, 5.749, 9.121], [8.51, 7.737, 12.912], [10.155, 0.025, 12.065], [5.876, 3.805, 6.393], [2.235, 7.955, 13.238], [8.088, 6.179, 13.055], [6.016, 5.828, 10.774], [0.805, 10.301, 10.902], [10.291, 7.312, 8.115], [7.688, 7.738, 7.59], [4.943, 3.433, 7.704], [8.083, 0.805, 16.857], [8.811, 6.591, 7.923], [9.366, 3.856, 6.65], [3.839, 0.305, 6.348], [3.704, 8.343, 10.972], [5.399, 0.698, 6.745], [2.122, 10.068, 11.811], [9.68, 2.853, 10.466], [7.142, 8.457, 13.618], [1.379, 3.523, 11.842], [9.629, 0.827, 13.406], [8.385, 2.406, 11.302], [5.242, 8.067, 8.803], [7.353, 3.575, 10.821], [8.556, 10.484, 14.287], [3.756, 8.474, 9.374], [8.5, 3.417, 5.26], [6.584, 8.789, 8.18], [4.402, 9.465, 13.333], [2.726, 0.499, 14.929], [1.533, 9.385, 7.2], [3.312, 3.668, 7.493], [7.314, 9.8, 9.229], [4.365, 8.491, 16.141], [0.505, 9.265, 9.592], [5.182, 1.82, 7.935], [1.013, 7.152, 13.944], [7.826, 0.9, 11.033], [3.101, 8.944, 12.359], [1.046, 8.33, 8.378], [10.042, 7.819, 13.543], [8.371, 9.723, 23.205], [4.873, 0.659, 24.732], [8.301, 6.92, 21.032], [5.055, 5.359, 19.239], [10.002, 4.268, 19.249], [3.02, 3.482, 17.265], [3.332, 5.14, 16.0], [2.337, 7.212, 18.558], [10.119, 2.775, 20.676], [10.118, 5.591, 22.924], [1.366, 4.472, 23.209], [3.121, 0.335, 22.921], [3.119, 5.582, 22.914], [6.979, 6.899, 18.771], [10.121, 0.34, 22.913], [4.868, 4.175, 21.06], [1.228, 5.617, 19.393], [6.62, 7.058, 24.306], [1.368, 0.657, 24.734], [4.754, 1.73, 20.603], [6.662, 8.185, 20.59], [1.366, 3.099, 24.683], [1.333, 9.476, 20.912], [1.326, 1.632, 20.78], [4.865, 3.101, 24.687], [6.34, 2.484, 16.829], [3.118, 3.057, 22.727], [10.163, 1.744, 18.709], [6.655, 2.874, 20.633], [8.368, 5.911, 24.74], [5.09, 7.177, 12.687], [1.437, 6.971, 20.906], [4.799, 7.004, 20.466], [3.11, 4.602, 19.178], [10.119, 8.314, 22.727], [6.619, 8.312, 22.723], [8.432, 5.613, 19.589], [10.12, 7.061, 24.312], [4.87, 5.909, 24.728], [4.728, 6.545, 17.666], [10.121, 3.064, 22.726], [6.82, 4.405, 19.356], [3.121, 7.056, 24.302], [3.12, 8.308, 22.718], [10.121, 1.807, 24.307], [6.621, 0.34, 22.916], [6.621, 1.805, 24.311], [1.339, 0.315, 19.095], [4.304, 2.711, 15.765], [8.371, 0.658, 24.733], [1.37, 9.722, 23.205], [3.12, 1.806, 24.311], [10.077, 8.256, 20.61], [4.93, 9.464, 21.036], [8.369, 8.353, 24.679], [3.057, 8.185, 20.503], [4.869, 8.35, 24.676], [8.372, 3.099, 24.681], [4.869, 4.468, 23.208], [6.621, 5.587, 22.917], [8.37, 4.474, 23.211], [3.184, 9.782, 19.138], [1.197, 4.63, 17.489], [8.414, 4.16, 21.165], [1.372, 8.351, 24.678], [4.871, 9.722, 23.205], [8.421, 1.634, 20.676], [6.407, 7.265, 16.722], [1.372, 5.91, 24.735], [2.643, 2.032, 18.709], [6.615, 3.06, 22.73], [3.126, 3.854, 13.717], [1.364, 4.206, 21.035], [8.923, 2.222, 12.869], [4.938, 0.758, 17.347], [4.98, 0.244, 19.285], [7.196, 8.986, 16.188], [6.699, 9.624, 19.085], [8.344, 9.397, 21.095], [1.192, 0.044, 17.04], [6.525, 3.736, 15.196], [3.04, 2.912, 20.609], [7.917, 6.165, 15.98], [8.357, 0.438, 18.942], [10.037, 6.824, 19.118], [4.553, 4.278, 14.788], [6.706, 1.729, 18.879], [0.307, 1.024, 14.476], [5.59, 6.163, 15.157], [2.994, 7.046, 16.656], [4.418, 10.399, 15.612], [8.296, 3.448, 17.075], [5.034, 3.657, 17.888], [10.194, 3.283, 17.336], [7.145, 5.392, 14.549], [9.976, 9.728, 19.128]]}, "structure_after_r2SCAN": {"cell_angstrom": [10.5, 10.5, 30.0], "elements": "O O Si O Si Si Si O O O O Si O O O O O O O Si O Si O Si O Si Si O O Si O Si O O O O O Si O O Si O Si Si O O Si O O O O Si Si O O O Si O Si O O O O O O O O Si O Si Si O Hf O O Hf O Hf O O Hf O Hf O O O O O Hf Hf O O Hf O O O O Hf O O Hf O O O O O O O Hf Hf O O O O Hf O Hf O Hf Hf O O Hf Hf Hf O O Hf O O Hf O Hf O O O O Hf O Hf O O O O O O O Sn O O O O O Sn O Sn O Ti O O O Sn Sn O O Sn Ti O", "tags": "011100011011011010010101011011011011110001000101111110110001100010011101221111111222212112211211212112111122122121222221122211212222211122112121111111111111111111111111", "positions_angstrom": [[1.367, 3.552, 9.291], [0.98, 1.282, 10.26], [6.856, 4.859, 9.841], [5.482, 4.71, 13.028], [2.68, 0.043, 7.496], [1.785, 3.06, 7.795], [7.221, 2.867, 6.18], [1.124, 5.745, 13.192], [8.416, 8.61, 11.434], [1.906, 1.447, 7.728], [6.045, 9.552, 11.476], [2.192, 4.691, 12.54], [5.672, 4.278, 8.883], [1.275, 7.321, 15.441], [3.34, 5.428, 11.596], [3.459, 10.0, 8.842], [1.249, 2.569, 16.154], [0.466, 3.497, 6.87], [2.461, 7.602, 8.822], [1.301, 1.001, 15.614], [6.526, 1.433, 5.779], [0.69, 2.832, 10.524], [8.234, 2.994, 7.532], [7.49, 9.857, 10.821], [9.153, 5.465, 6.802], [4.919, 5.755, 11.937], [7.497, 10.49, 15.506], [6.089, 9.77, 7.013], [6.127, 0.788, 15.0], [5.688, 8.644, 12.756], [8.081, 5.749, 9.121], [8.434, 7.74, 12.86], [10.122, 0.001, 12.053], [5.876, 3.805, 6.393], [2.111, 8.074, 13.146], [8.028, 6.175, 12.954], [5.964, 5.891, 10.718], [0.764, 10.33, 10.872], [10.291, 7.312, 8.115], [7.688, 7.738, 7.59], [4.943, 3.433, 7.704], [7.98, 0.89, 16.781], [8.811, 6.591, 7.923], [9.366, 3.856, 6.65], [3.839, 0.305, 6.348], [3.67, 8.388, 10.965], [5.399, 0.698, 6.745], [2.13, 10.201, 11.735], [9.599, 2.956, 10.426], [7.069, 8.435, 13.581], [1.298, 3.553, 11.817], [9.561, 0.844, 13.349], [8.331, 2.458, 11.275], [5.242, 8.067, 8.803], [7.28, 3.622, 10.844], [8.47, 10.509, 14.21], [3.756, 8.474, 9.374], [8.5, 3.417, 5.26], [6.584, 8.789, 8.18], [4.346, 9.507, 13.3], [2.647, 0.577, 14.823], [1.533, 9.385, 7.2], [3.312, 3.668, 7.493], [7.314, 9.8, 9.229], [4.295, 8.58, 16.01], [0.505, 9.265, 9.592], [5.182, 1.82, 7.935], [0.935, 7.221, 13.862], [7.808, 0.939, 10.999], [3.044, 9.04, 12.313], [1.046, 8.33, 8.378], [9.944, 7.837, 13.512], [8.258, 9.84, 23.078], [4.76, 0.776, 24.605], [8.19, 7.048, 20.914], [4.942, 5.457, 19.115], [9.89, 4.383, 19.108], [2.925, 3.573, 17.138], [3.26, 5.225, 15.896], [2.244, 7.32, 18.423], [10.006, 2.902, 20.549], [10.006, 5.708, 22.797], [1.254, 4.589, 23.082], [3.008, 0.452, 22.794], [3.006, 5.7, 22.787], [6.895, 7.016, 18.648], [10.008, 0.457, 22.786], [4.742, 4.285, 20.932], [1.124, 5.742, 19.255], [6.508, 7.176, 24.179], [1.256, 0.774, 24.607], [4.644, 1.855, 20.473], [6.545, 8.293, 20.463], [1.254, 3.216, 24.556], [1.224, 9.593, 20.789], [1.216, 1.758, 20.666], [4.753, 3.218, 24.56], [6.25, 2.562, 16.734], [3.006, 3.174, 22.6], [10.062, 1.853, 18.589], [6.54, 2.991, 20.513], [8.255, 6.028, 24.613], [5.008, 7.208, 12.641], [1.338, 7.086, 20.776], [4.693, 7.127, 20.328], [3.005, 4.717, 19.041], [10.007, 8.431, 22.6], [6.507, 8.429, 22.596], [8.327, 5.739, 19.476], [10.008, 7.178, 24.184], [4.757, 6.026, 24.602], [4.648, 6.651, 17.546], [10.008, 3.181, 22.599], [6.713, 4.526, 19.258], [3.008, 7.173, 24.175], [3.007, 8.425, 22.591], [10.009, 1.924, 24.18], [6.509, 0.457, 22.788], [6.508, 1.922, 24.184], [1.239, 0.43, 18.986], [4.232, 2.775, 15.664], [8.258, 0.774, 24.606], [1.257, 9.839, 23.078], [3.008, 1.923, 24.184], [9.976, 8.374, 20.487], [4.824, 9.586, 20.914], [8.257, 8.47, 24.552], [2.952, 8.295, 20.38], [4.756, 8.468, 24.549], [8.259, 3.216, 24.554], [4.757, 4.585, 23.081], [6.508, 5.704, 22.79], [8.258, 4.591, 23.084], [3.08, 9.894, 19.031], [1.095, 4.724, 17.354], [8.32, 4.286, 21.038], [1.26, 8.468, 24.55], [4.759, 9.839, 23.078], [8.313, 1.756, 20.559], [6.331, 7.348, 16.606], [1.259, 6.027, 24.608], [2.556, 2.136, 18.599], [6.502, 3.178, 22.603], [3.042, 3.925, 13.654], [1.257, 4.33, 20.898], [8.887, 2.253, 12.823], [4.845, 0.837, 17.231], [4.867, 0.355, 19.172], [7.106, 9.074, 16.116], [6.579, 9.725, 18.963], [8.23, 9.538, 20.948], [1.143, 0.122, 16.947], [6.448, 3.786, 15.084], [2.924, 3.028, 20.484], [7.848, 6.24, 15.886], [8.244, 0.525, 18.861], [9.936, 6.944, 19.014], [4.489, 4.343, 14.684], [6.601, 1.83, 18.78], [0.21, 1.078, 14.43], [5.523, 6.219, 15.053], [2.932, 7.137, 16.537], [4.351, 10.485, 15.481], [8.211, 3.532, 16.926], [4.944, 3.757, 17.776], [10.102, 3.382, 17.223], [7.081, 5.437, 14.467], [9.879, 9.841, 19.01]]}, "run_times": ["melt and quench of 2 cells with the learned potential PET-MAD, 64 runs (168 atoms): 2,033 to 5,583 s each on 4 vCPUs (AMD EPYC, Intel Xeon).", "r²SCAN relaxation, 127 runs (168 atoms): 109 to 1,089 s each on 16 vCPUs (AMD EPYC, Intel Xeon).", "HSE06 single point, 3 runs (168 atoms): 490 to 1,494 s each on 16 vCPUs (AMD EPYC, Intel Xeon)."]}